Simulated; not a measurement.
{"formula": "EuCo3O6", "space_group": "C2/m", "property": "orbital make-up of the electronic states", "method": {"name": "r²SCAN+U (U = 2.3 eV on Co), with Löwdin's projections of the states", "program": "our DFT code", "known_error": "In our tests on eleven compounds of Cr to Ni, VASP's U, which acts on other orbitals than our DFT code's, gave the d states 1 to 9 points more of the valence edge, in one made the lowest empty state another band's, and moved the d states' centre up by up to 0.4 eV and the anion's p down by up to 0.6 in the five where those were compared, while another choice of orbitals often changes a share by 10 to 60% of itself."}, "notes": ["Our DFT code projects the states on free atoms' orbitals, made orthogonal by Löwdin's method, and our own script averages over energy, so counts and shares are approximate.", "A shell's centre is the mean energy of the middle 80% of its filled states, over all its element's atoms, and its marks are the means around their 10% and 90% points. Its count includes its share of the bonds, so a formally empty shell has one too.", "What a shell has below the lowest energy that is counted, as in the 2s bands of N, O and F, is left out, so its count can be short.", "Energies are from the Fermi level, and states are counted down to −12 eV. A shell may have gaps between its marks, so its centre is a mean and needn't be a level. Weight in a distant band can pull a mark far out, and the centre too.", "The U lowers the filled states of the shell that it acts on and raises the empty ones, so these figures depend on its size.", "Densities of states are of both spins, and are converged to about 5%, except beside narrow peaks and in dips. Those at the Fermi level are averaged over about 0.1 eV, so beside a steep edge they take in its tail.", "The rest of the states lies in shells that aren't named, such as most elements' outer s, or in no orbital, as between the atoms. Most metals' empty p shells aren't projected on, so their neighbours' counts and shares take in part of that weight.", "The d shell of Eu is wide enough to take in part of the neighbours' states, so its weight in the filled states and at the Fermi level can be too high.", "These states are calculated without spin–orbit coupling, which would split Eu 4f.", "The remaining notes are on the crystal's structure and ground state.", "r²SCAN can make the volume of a compound of divalent Eu 5% too small. It also binds trivalent Eu too weakly, by about 0.6 eV for each Eu atom beyond its usual error, in our test against measurement.", "r²SCAN+U can choose the wrong magnetic order, or give one to a crystal that really has none."], "caution": "The crystal's structure or ground state is in some doubt; see the notes after the results.", "structure": {"cell": {"a": 4.886, "b": 8.444, "c": 5.65, "beta": 107.26}, "sites": [["Eu", "2a", 0, 0, 0], ["Co", "2d", 0, 0.5, 0.5], ["Co", "4h", 0, 0.1675, 0.5], ["O", "4i", 0.229, 0, 0.6849], ["O", "8j", 0.2324, 0.3345, 0.6864]], "relaxed_in": "r²SCAN+U (U = 2.3 eV on Co)", "starting_structure": "a guess, made by putting other elements into another crystal's structure, and relaxing or resizing it with learned potentials"}, "values": {"filled_shells": {"Eu 5d": {"electrons_per_atom": 1.0, "centre_eV": -3.93, "lower_mark_eV": -5.9, "upper_mark_eV": -1.4}, "Eu 4f": {"electrons_per_atom": 6.3, "centre_eV": -1.33, "lower_mark_eV": -2.3, "upper_mark_eV": -0.7}, "Co 3d": {"electrons_per_atom": 7.2, "centre_eV": -2.16, "lower_mark_eV": -5.2, "upper_mark_eV": -0.5}, "O 2p": {"electrons_per_atom": 4.9, "centre_eV": -3.45, "lower_mark_eV": -5.7, "upper_mark_eV": -0.8}}, "states_at_the_fermi_level_per_eV_per_atom": 0.22, "mean_states_per_eV_per_atom_in_ranges_from_the_fermi_level": {"−1.5 to 0 eV": 1.42, "−0.3 to 0 eV": 0.35, "0 to 0.3 eV": 0.33, "0 to 1.5 eV": 0.067}, "shares_at_the_fermi_level_percent": {"Eu 4f": 60, "O 2p": 20, "Co 3d": 18, "the rest": 2}, "states_at_the_fermi_level_per_eV_per_atom_of_its_element": {"Eu 5d": 0.003, "Eu 4f": 1.33, "Co 3d": 0.13, "O 2p": 0.074}}, "ground_state": {"method": "r²SCAN+U", "program": "our DFT code", "energy_above_hull_meV_per_atom": 23, "magnetic_order": "ferromagnetic", "kind_of_order_is_decided_in_this_method": false}, "notes_on_the_results": {"notes": ["Within 1.5 eV of the Fermi level the density of states, per eV and atom and averaged over about 0.1 eV, is highest (2.17) at −1.35 eV. It stays above half of that from −1.68 to −0.38 eV, which reaches beyond those 1.5 eV. Within 1.5 eV of the Fermi level it is lowest (0.000) at +1.45 eV.", "The remaining notes are on the crystal's structure and ground state.", "Its Eu has a moment of about 6 μB, which marks it as trivalent, or nearly so. The real trivalent ion has no moment in its ground state, since its orbital moment, which is left out here, cancels its spin. r²SCAN+U also puts its one empty majority-spin 4f level at or just above the Fermi level, which closes any real gap or makes it far too narrow.", "The magnetic order is undecided, since the states that were compared may fill their orbitals differently.", "r²SCAN puts europium's filled 4f states too high, which often closes a gap, and then makes its magnetic order unreliable. In that functional the crystal's electrons nearly fill whole bands, so the real one may well be a semiconductor."]}, "run_times": {"this_property": ["Our DFT code, r²SCAN+U single point with density of states (10 atoms, 567 k-points, 3,072-point k-mesh for the density of states, spin-polarised): 2.1 min on 16 vCPUs (Intel Xeon)."]}}